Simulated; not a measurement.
{"formula": "Sr2CeCu2S5", "space_group": "C2/m", "property": "band gap", "method": {"name": "HSE06, without phonons or spin–orbit coupling, but for the values that name the coupling", "program": "dft", "known_error": "In our three tests on gaps that end in an empty f level, HSE06 without spin–orbit coupling lay 0 to 1.1 eV above the measured optical gap."}, "notes": ["The change that spin–orbit coupling makes to the gap is from HSE06 made self-consistent with it.", "Coordinates of k are in the reciprocal axes of the conventional cell.", "The remaining notes are on the crystal's structure and ground state.", "r²SCAN leaves the 4f electron of trivalent Ce at the Fermi level, which can make an insulator a metal. A partly filled 4f shell has several states in r²SCAN, and a calculation can end in one that is up to 0.1 eV per atom above the lowest."], "caution": "The crystal's structure or ground state is in some doubt; see the notes after the results.", "structure": {"cell": {"a": 13.052, "b": 3.999, "c": 9.296, "beta": 115.61}, "sites": [["Sr", "4i", 0.1719, 0, 0.6942], ["Ce", "2a", 0, 0, 0], ["Cu", "4i", 0.4417, 0, 0.7014], ["S", "2d", 0, 0.5, 0.5], ["S", "4i", 0.155, 0, 0.3103], ["S", "4i", 0.3842, 0, 0.0744]], "relaxed_in": "r²SCAN", "starting_structure": "a guess, made by putting other elements into another crystal's structure, and relaxing or resizing it with learned potentials"}, "values": {"band_gap_eV": 1.34, "gap_type": "indirect", "valence_top_at": "Γ", "conduction_bottom_at": "zone-boundary point k = (0.5, 0.5, 0)", "least_direct_gap_eV": 1.55, "least_direct_gap_at": "zone-boundary point k = (0, 0, 0.5)", "band_gap_with_spin_orbit_eV": 1.21, "least_direct_gap_with_spin_orbit_eV": 1.47}, "ground_state": {"method": "r²SCAN", "program": "dft", "energy_above_hull_meV_per_atom": 0, "band_gap_eV": 0.38, "magnetic_order": "none"}, "notes_on_the_results": {"notes": ["The remaining notes are on the crystal's structure and ground state.", "Its Ce comes out tetravalent, with no moment, which is doubtful in a compound without N, O, F or Cl: in our tests Ce was trivalent in all 30 such compounds that had a gap and a measured structure, though most of their formulas ask for that. So the real crystal, if it exists, may have moments on Ce, and then a narrower gap or none, whatever the method's usual error."]}, "run_times": {"this_property": ["HSE06 single point with band energies, 2 runs (10 atoms): 1.9 min (36 k-points, bands at 6 k-points) and 2.9 min (81 k-points, bands at 8 k-points) on 16 vCPUs (Intel Xeon).", "r²SCAN+SOC single point with band energies (10 atoms, 54 k-points, with a search for the band edges over many further k-points): 26 s on 16 vCPUs (Intel Xeon).", "HSE06+SOC single point with band energies (10 atoms, 36 k-points, bands at 1 k-point): 5.9 min on 16 vCPUs (AMD EPYC).", "Together these used 3.0 vCPU-hours."]}}